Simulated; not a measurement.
{"title": "A matched pair for the selective deposition of Mo: Mo(NtBu)₂(NMe₂)₂, with Hacac as the inhibitor, on W(110) and on Si₃N₄", "precursor": "Mo(NtBu)₂(NMe₂)₂ [bis(tert-butylimido)bis(dimethylamido)molybdenum]", "inhibitor": "Hacac [acetylacetone (enol)]", "co-reactant": "H₂ [hydrogen]", "series": ["Selective deposition: each precursor, after Hacac [acetylacetone (enol)], on two surfaces. The first is bare W(110), and the second is amorphous Si₃N₄ with 4.3 NH₂ and 4.3 NH per nm²", "Selective deposition: Mo(NtBu)₂(NMe₂)₂ [bis(tert-butylimido)bis(dimethylamido)molybdenum], after each inhibitor, on two surfaces. The first is bare W(110), and the second is amorphous Si₃N₄ with 4.3 NH₂ and 4.3 NH per nm²"], "method": "Plane-wave PAW DFT, on periodic slabs. Learned potentials quenched any glass and proposed the poses and paths, and r²SCAN+rVV10 refined the lowest, so it gives the structures, bond lengths and charges. The other functionals' energies are single points on those structures, with hybrids only where the slab has a gap. A lower pose or path may exist, and only a few sorts of first reaction were searched. On a layer those were up to three sorts at what is left of the surface, and one attack on the inhibitor.", "known_errors": "Such calculations failed our test of whether they predict a measured selectivity. A kinetic rule, which we fixed beforehand, turned their energies into a call of growth on one surface, on the other, or with no selectivity. It was right for 22 of 50 published cases (44%), where always saying “no selectivity” is right for 25. Of the 25 selective cases it got 6 and had 3 backwards, and it called 9 of the other 25 selective. Where all the functionals agreed it was right for 19 of 38. On 24 further cases it got 11, as does that same guess. This tests the slabs, the energies and that rule together, and says nothing of any one energy's accuracy. The simpler comparisons of rates that are given here weren't tested themselves, and neither they nor the methods' agreement should be read as a forecast of whether or where a film grows. Each surface is one small, ideal patch, which is taken to stay as it is. A rate is that of the most reactive site that was found, however scarce, so a face with few such sites can seem as reactive as one with many. Steps, grain boundaries, dirt, later reactions, the precursor's decomposition in the gas and the growth of nuclei are left out, so a ratio of first steps' rates isn't a film's selectivity. This method's transition states missed our check against measurements: r²SCAN+rVV10 put 18 of 19, mostly of small molecules on silicon and metals, lower against the gas than experiments do, and was off by 0.38 eV on average (76% of their mean size, or 3.7 decades in a rate at 250 °C), and rev-vdW-DF2 by 0.30 eV (59%). A second check judged r²SCAN+rVV10's mean errors by pass marks that we fixed beforehand. Its measurements are mostly of small molecules, and its desorptions mostly of weakly bound ones, near 200 K. The 55 free-energy barriers to desorption from metals were 22% off, mostly too high, which passes, but is no better than guessing one value for all (rev-vdW-DF2 was 30% off, mostly too low, and misses). Without Au and Ag r²SCAN+rVV10's error is 32%, which would miss. The 31 on bare oxides and graphite were 18% off, which passes (rev-vdW-DF2 was 29% off, and misses). The 20 prefactors of desorption were 1.5 decades off, mostly too high, which only just passes, but is no better than guessing one value for all. The 16 free-energy barriers to a first reaction on metals were 26% off, mostly too low, which misses (rev-vdW-DF2 was 26% off, mostly too low, and misses). The 14 free-energy barriers to a layer's decomposition on metals were 51% off, mostly too high, which misses, and is no better than guessing one value for all (rev-vdW-DF2 was 50% off, and misses). The worst was four times too high, in a perfect layer that left its fragments no free site, and 3 more layers gave no value. The 10 chances that a precursor reacts at a collision were 4.2 decades off, too high in 8, which misses, and is no better than guessing one value for all (rev-vdW-DF2 was 4.0 decades off, too high in 8, and misses). About half of those references are our estimates from the dose that saturates a face, whereas the calculation is for its best site. The 12 chances that H₂ or CH₄ reacts at a collision with a metal were 1.6 decades off, too high in 12, which passes (rev-vdW-DF2 was 1.0 decades off, too high in 10, and passes). The 43 full layers' densities were 27% off, which misses. On metals the outcome was right for 42 of 43 molecules that react on heating, and 18 of 27 that leave whole, which misses. Another 5 of its slowest cases hadn't ended. No rate was checked for a precursor of Mo, Ru or Hf, on a native oxide, or for any precursor on a layer. The Si₃N₄ slab isn't in its lowest form. The values here count from the slab as it was prepared, unless they say otherwise.", "definitions": "Energies are electronic ones, in eV, with no zero-point term. A binding energy, a top and a reaction energy count from the surface and the molecule apart, and are negative where they lie lower. A reaction's top is its highest saddle, or what stands in for one, and its products may lie higher still. Its barrier is that top above the whole molecule's bound state, as it's given. No barrier was searched between that state and the gas or a path's start, so the desorption barrier is taken as the binding's size. A reaction's values are those of the site where its path was followed, and its product may lie lower at another. A table of the fastest reaction's rates takes each method's own fastest at each temperature. But on a layer each reaction's way in from the gas was followed too, and gives the top where it's the harder step. A layer's loss counts from the intact layer, with any co-reactant apart. It's that of one of the better-held molecules, so a weaker one may go sooner, and the last ones later. A method that has no value for it is given r²SCAN+rVV10's in the fates. Those and the uptakes are a freshly dosed layer's, before any co-reactant. A star marks what is bound to the surface, and ·H a molecule or ligand that has taken up a hydrogen.", "rates": {"about": "Rates are by transition-state theory, from each named method's energies on r²SCAN+rVV10's structures, with a value for each temperature. The spread is the range of the methods' logarithms. rev-vdW-DF2 and optB88-vdW are close kin, so their agreement shows little. Gases are ideal, with their translation, rigid rotation, symmetry number and spin. Calculated vibrations are r²SCAN+rVV10's harmonic ones, of the whole molecule and of the surface's light atoms that it engages. A small imaginary one counts as real, and any under 50 cm⁻¹ is raised to that. Estimated vibrations come from a rule of ours, which turns a gas's rigid motions into soft vibrations and is fitted to calculated ones, so their prefactors are only typical ones. On 919 calculated states, most of them outside that fit, it misses the free energy's thermal part by 12% on average (about 13-fold in a rate at 280 °C), and by far more with bulky ligands, so it's shifted to match a like calculated state where there is one. For a bulky precursor that is bonded or reacting on an insulator's layer, that shift instead comes from fits of ours to how tightly its structure is held, made on about 4,000 calculated states. With each face left out in turn, they miss those states' thermal part by 5% on average (about threefold in a rate at 250 °C). They're less sure in the most crowded states, and at a top that is no saddle. On a conductor's layer the same fits are used, and are less sure, since they were made on insulators. They're corrected there by half of their mean miss on the clean face, for that precursor or else for others. Every site is taken to cover 0.2 nm², to match the calculated one, to ignore its neighbours and to trap each molecule that strikes it while it's empty. Desorption follows from that by detailed balance. “At once” marks a constant over kT/h, about 10¹³ s⁻¹, where this theory fails and no spread is given. A reaction's rate is how fast an unreacted site is converted for good, if that were its only reaction. A product can fall back until its by-product leaves, or until a further step uses it up, which is assumed to take a second. Only the time that a site spends unreacted is counted, so a rate can exceed that step's. A layer's group that leaves as a molecule counts as lost only once it's in the gas. An H atom that splits off an arriving molecule on a metal is assumed not to return. The rate includes the wait for a molecule, so it can't exceed the collisions, and methods that all reach that limit may still differ on the barrier. Tunnelling, other conformers and a weakly bound molecule's free gliding are left out, so the spread isn't the whole error. These are single steps on an ideal face, and not rates of growth.", "celsius": [150, 250, 350], "pressures_Pa": {"precursor": 10, "inhibitor": 100, "co-reactant": 100}}, "surfaces": {"W(110)": {"is": "bare W(110)", "work_function_eV": {"r²SCAN+rVV10": 4.99}}, "Si₃N₄": {"is": "amorphous Si₃N₄ with 4.3 NH₂ and 4.3 NH per nm²", "note": "This is one patch of 1.2 nm² of one glass, whose sites differ from each other and from other patches'. Its top has tetrahedra that share an edge, which may be unusually reactive.", "slab's_band_edges_from_the_vacuum_eV": {"r²SCAN+rVV10": {"highest_filled": -4.53, "lowest_empty": -0.76}, "HSE06-D3(BJ)": {"highest_filled": -5.15, "lowest_empty": -0.75}}}}, "precursor_on_the_clean_surfaces": {"W(110)": {"cell": "1.48 nm², 84 atoms before the gas, 3×3 k-points and 510 eV", "whole_molecule": {"held_by": "4 bonds between its N and the face's W and 4 bonds between its Mo and the face's W", "shortest_distances_Å": {"its N to the face's W": 1.96, "its Mo to the face's W": 2.66}, "its_most_stretched_bond": "Mo–N, by 19%", "bader_charge_of_the_bound_molecule_e": -1.73, "binding_energy_eV": {"r²SCAN+rVV10": -5.56, "rev-vdW-DF2": -4.83, "optB88-vdW": -4.79, "spread": "0.77 eV (14%)"}, "vibrations": "calculated", "desorption": {"log10_prefactor_per_second_at_250_C": 24.5, "log10_rate_constant_per_second": {"r²SCAN+rVV10": [-42.0, -29.3, -20.7], "rev-vdW-DF2": [-33.3, -22.2, -14.7], "optB88-vdW": [-32.8, -21.8, -14.4], "spread": [9.2, 7.5, 6.3]}}}, "fastest_reaction_by_r²SCAN+rVV10_at_250_C": {"equation": "Mo(NtBu)₂(NMe₂)₂ → C₁₂H₂₉MoN₄* + H*, by C–H scission", "doubts": ["Some of these results are doubtful; see the notes after them."], "sort": "scission of one of its C–H bonds", "lengths_at_its_top_Å": {"C–H, parting": 1.54}, "bader_charge_of_the_gas's_atoms_at_its_end_e": -2.61, "barrier_eV": {"r²SCAN+rVV10": 0.4, "rev-vdW-DF2": 0.39, "optB88-vdW": 0.47, "spread": "0.08 eV (20%)"}, "reaction_energy_eV": {"r²SCAN+rVV10": -6.6, "rev-vdW-DF2": -5.7, "optB88-vdW": -5.53, "spread": "1.07 eV (16%)"}, "vibrations": "calculated and estimated", "log10_prefactor_per_second_at_250_C": 13.1, "notes_on_the_results": {"doubts": ["Its reaction energy is that of a lower form of the product, to which no way was calculated."]}}, "log10_rate_of_the_fastest_reaction_per_site_per_second": {"r²SCAN+rVV10": [4.2, 4.1, 4.1], "rev-vdW-DF2": [4.2, 4.1, 4.1], "optB88-vdW": [4.2, 4.1, 4.1], "spread": [0.0, 0.0, 0.0]}, "other_reactions": [{"equation": "Mo(NtBu)₂(NMe₂)₂ → Mo(NtBu)₂(NMe₂)* + NMe₂*", "doubts": ["Some of these results are doubtful; see the notes after them."], "r²SCAN+rVV10": {"reaction_energy_eV": -6.08}, "notes_on_the_results": {"doubts": ["One of its bonds parts where no saddle was located, so its saddle is that of another stage.", "Its saddle is very loose, or another motion's."]}}, {"equation": "Mo(NtBu)₂(NMe₂)₂ → Mo(NtBu)(NMe₂)₂* + NtBu*", "doubts": ["Some of these results are doubtful; see the notes after them."], "r²SCAN+rVV10": {"reaction_energy_eV": -6.84}, "notes_on_the_results": {"doubts": ["One of its bonds parts where no saddle was located, so its saddle is that of another stage."]}}]}, "Si₃N₄": {"cell": "2.33 nm², 210 atoms before the gas, 1×1 k-points and 510 eV", "whole_molecule": {"held_by": "no bond or hydrogen bond, going by distances", "shortest_distances_Å": {"its Mo to the face's H": 3.03}, "bader_charge_of_the_bound_molecule_e": -0.01, "binding_energy_eV": {"r²SCAN+rVV10": -1.11, "rev-vdW-DF2": -0.93, "optB88-vdW": -1.3, "HSE06-D3(BJ)": -1.22, "ωB97M-V": -1.21, "spread": "0.37 eV (33%)"}, "vibrations": "calculated", "desorption": {"log10_prefactor_per_second_at_250_C": 19.0, "log10_rate_constant_per_second": {"r²SCAN+rVV10": [7.0, 9.3, 10.9], "rev-vdW-DF2": [9.2, 11.1, 12.3], "optB88-vdW": [4.8, 7.5, 9.3], "HSE06-D3(BJ)": [5.7, 8.3, 10.0], "ωB97M-V": [5.8, 8.4, 10.0], "spread": [3.6, 3.0]}}}, "fastest_reaction_by_r²SCAN+rVV10_at_250_C": {"equation": "N–H* + Mo(NtBu)₂(NMe₂)₂ → N–Mo(NtBu)₂(NMe₂)* + HNMe₂", "sort": "exchange of its NMe₂ with the face's N–H", "lengths_at_its_top_Å": {"N–H, parting": 1.27, "H–N, forming": 1.35, "Mo–N, forming": 2.37}, "barrier_eV": {"r²SCAN+rVV10": 0.69, "rev-vdW-DF2": 0.7, "optB88-vdW": 0.73, "HSE06-D3(BJ)": 0.72, "ωB97M-V": 0.79, "spread": "0.10 eV (14%)"}, "reaction_energy_with_the_by_product_in_the_gas_eV": {"r²SCAN+rVV10": -0.75, "rev-vdW-DF2": -0.62, "optB88-vdW": -0.9, "HSE06-D3(BJ)": -1.0, "ωB97M-V": -0.89, "spread": "0.38 eV (51%)"}, "desorption_barrier_of_the_by_product_eV": "The products lie under 0.1 eV higher apart than where the path ended, which may be a strained state.", "vibrations": "calculated", "log10_prefactor_per_second_at_250_C": 10.0}, "log10_rate_of_the_fastest_reaction_per_site_per_second": {"r²SCAN+rVV10": [-0.4, -1.3, -1.9], "rev-vdW-DF2": [-2.8, -3.2, -3.5], "optB88-vdW": [1.2, 0.1, -0.8], "HSE06-D3(BJ)": [0.5, -0.6, -1.3], "ωB97M-V": [-0.4, -1.3, -1.9], "spread": [4.0, 2.7]}, "other_reactions": [{"equation": "Mo(NtBu)₂(NMe₂)₂ → MoC₁₂H₃₀N₄*, with new covalent bonds, with further changes of bonds", "doubts": ["Some of these results are doubtful; see the notes after them."], "r²SCAN+rVV10": {"reaction_energy_eV": -1.83}, "notes_on_the_results": {"doubts": ["Bonds other than its own changed too, and the energies include that.", "Its reaction energy is that of a lower form of the product, to which no way was calculated."]}}, {"equation": "N–H* + Mo(NtBu)₂(NMe₂)₂ → N–Mo(NtBu)(NHtBu)(NMe₂)₂*", "r²SCAN+rVV10": {"reaction_energy_eV": -0.72}, "notes_on_the_results": {"doubts": ["At 250 °C its product mostly falls back.", "A path with a saddle 0.32 eV lower was passed over, for its poorer product or its other stages."]}}]}}, "inhibitor_on_the_clean_surfaces": {"W(110)": {"cell": "1.13 nm², 64 atoms before the gas, 3×3 k-points and 540 eV", "whole_molecule": {"held_by": "2 bonds between its O and the face's W and 6 bonds between its C and the face's W", "shortest_distances_Å": {"its O to the face's W": 2.01, "its C to the face's W": 2.2}, "its_most_stretched_bond": "C–O, by 11%", "bader_charge_of_the_bound_molecule_e": -1.36, "binding_energy_eV": {"r²SCAN+rVV10": -3.12, "rev-vdW-DF2": -2.61, "optB88-vdW": -2.42, "spread": "0.70 eV (22%)"}, "vibrations": "calculated", "desorption": {"log10_prefactor_per_second_at_250_C": 20.7, "log10_rate_constant_per_second": {"r²SCAN+rVV10": [-16.9, -9.7, -4.8], "rev-vdW-DF2": [-10.7, -4.7, -0.6], "optB88-vdW": [-2.9, 0.9]}}}, "fastest_reaction_by_r²SCAN+rVV10_at_250_C": {"equation": "Hacac → C₅H₇O₂* + H*, by C–H scission", "doubts": ["Some of these results are doubtful; see the notes after them."], "sort": "scission of one of its C–H bonds", "lengths_at_its_top_Å": {"C–H, parting": 1.46}, "bader_charge_of_the_gas's_atoms_at_its_end_e": -1.91, "barrier_eV": {"r²SCAN+rVV10": 0.19, "rev-vdW-DF2": 0.18, "optB88-vdW": 0.21, "spread": "0.03 eV (16%)"}, "vibrations": "calculated", "log10_prefactor_per_second_at_250_C": 13.2, "notes_on_the_results": {"doubts": ["Its reaction energy is that of a lower form of the product, to which no way was calculated."]}}, "log10_rate_of_the_fastest_reaction_per_site_per_second": {"r²SCAN+rVV10": [5.4, 5.4, 5.3], "rev-vdW-DF2": [5.4, 5.4, 5.3], "optB88-vdW": [5.4, 5.4, 5.3], "spread": [0.0, 0.0, 0.0]}, "other_reactions": [{"equation": "Hacac → acac* + H*, by O–H scission"}]}, "Si₃N₄": {"cell": "1.16 nm², 105 atoms before the gas, 1×1 k-points and 540 eV", "whole_molecule": {"held_by": "2 hydrogen bonds between its O and the face's H", "shortest_distances_Å": {"its O to the face's H": 2.11}, "bader_charge_of_the_bound_molecule_e": 0.0, "binding_energy_eV": {"r²SCAN+rVV10": -0.72, "rev-vdW-DF2": -0.67, "optB88-vdW": -0.85, "HSE06-D3(BJ)": -0.76, "ωB97M-V": -0.76, "spread": "0.18 eV (25%)"}, "vibrations": "calculated", "desorption": {"log10_prefactor_per_second_at_250_C": 17.4, "log10_rate_constant_per_second": {"r²SCAN+rVV10": [10.2, 11.6, 12.5], "rev-vdW-DF2": [12.0, 12.9], "optB88-vdW": [8.6, 10.3, 11.4], "HSE06-D3(BJ)": [9.7, 11.2, 12.2], "ωB97M-V": [9.6, 11.1, 12.1]}}}, "fastest_reaction_by_r²SCAN+rVV10_at_250_C": {"equation": "NH₂* + Hacac → acac* + NH₃ (one of its paths)", "doubts": ["Its top is the highest structure on the lowest way through all that DFT's search calculated, and may be no true saddle.", "Some of these results are doubtful; see the notes after them."], "sort": "condensation of its O–H with the face's N–H group", "lengths_at_its_top_Å": {"O–H, parting": 1.83, "H–N, forming": 1.02, "Si–O, forming": 1.73}, "barrier_eV": {"r²SCAN+rVV10": 1.0, "rev-vdW-DF2": 1.08, "optB88-vdW": 1.03, "HSE06-D3(BJ)": 1.06, "ωB97M-V": 0.92, "spread": "0.16 eV (16%)"}, "reaction_energy_with_the_by_product_in_the_gas_eV": {"r²SCAN+rVV10": -0.43, "rev-vdW-DF2": -0.37, "optB88-vdW": -0.56, "HSE06-D3(BJ)": -0.5, "ωB97M-V": -0.58, "spread": "0.21 eV (49%)"}, "vibrations": "calculated", "log10_prefactor_per_second_at_250_C": 11.9, "notes_on_the_results": {"doubts": ["An approximate top stands in for its transition state, so its rate is rough."]}}, "log10_rate_of_the_fastest_reaction_per_site_per_second": {"r²SCAN+rVV10": [-5.2, -4.3, -3.7], "rev-vdW-DF2": [-6.7, -5.5, -4.7], "optB88-vdW": [-4.1, -3.4, -2.9], "HSE06-D3(BJ)": [-5.5, -4.5, -3.8], "ωB97M-V": [-3.7, -3.1]}, "other_reactions": [{"equation": "Hacac → acac* + H*, by O–H scission, opening one of the face's Si–N bonds", "notes_on_the_results": {"doubts": ["At 250 °C its product mostly falls back."]}}, {"equation": "NH₂* + Hacac → acac* + NH₃ (one of its paths)", "r²SCAN+rVV10": {"reaction_energy_with_the_by_product_in_the_gas_eV": -0.04, "the_same_with_the_product_settled_to_a_lower_form_which_the_rates_do_not_use_eV": -0.2}}]}}, "inhibitor_layers": {"W(110)": {"form": "a layer of C₅H₇O₂ from Hacac, held by C–W and O–W bonds (Hacac → C₅H₇O₂* + ½ H₂)", "molecules_in_the_cell": 4, "molecules_per_nm2": 2.7, "height_Å": 4.1, "bonds_to_the_face": {"C–W": {"for_each_molecule": 4.0, "mean_Å": 2.34}, "O–W": {"for_each_molecule": 4.5, "mean_Å": 2.16}}, "share_of_the_face_hidden_from_above": 0.91, "widest_opening_from_above_Å": 1.3, "widest_opening_with_one_missing_Å": 5.1, "energy_of_adding_the_first_eV": {"r²SCAN+rVV10": -3.42, "rev-vdW-DF2": -3.03, "optB88-vdW": -3.04, "spread": "0.39 eV (11%)"}, "loss_by_H₂": {"equation": "C₅H₇O₂* + H₂ → Hacac + H*", "doubts": ["Some of these results are doubtful; see the notes after them."], "top_eV": {"r²SCAN+rVV10": 0.43, "rev-vdW-DF2": 0.52, "optB88-vdW": 0.63, "spread": "0.20 eV (47%)"}, "note": "In r²SCAN+rVV10 its top is crossed far faster than this, and the rate is set by the escape of what leaves.", "reaction_energy_with_the_by_product_adsorbed_eV": {"r²SCAN+rVV10": -0.29, "rev-vdW-DF2": -0.16, "optB88-vdW": -0.09, "spread": "0.20 eV (69%)"}, "reaction_energy_with_the_by_product_in_the_gas_eV": {"r²SCAN+rVV10": 2.28, "rev-vdW-DF2": 2.05, "optB88-vdW": 2.12, "spread": "0.23 eV (10%)"}, "vibrations": "calculated", "log10_rate_per_molecule_per_second": {"r²SCAN+rVV10": [-22.6, -14.3], "rev-vdW-DF2": [-17.8, -10.5, -6.6], "optB88-vdW": [-17.8, -7.1]}, "notes_on_the_results": {"doubts": ["Its path passes through a minimum at -1.24 eV in r²SCAN+rVV10, and its rate includes the wait there, with another state's vibrations standing in for that minimum's.", "The layer is crowded, in that its weakest molecule gains 0.5 eV less than a lone one in r²SCAN+rVV10. Any one molecule's loss can relieve that, so a fast loss may only thin the layer."]}}}, "Si₃N₄": {"form": "a layer of C₅H₇O₂ from Hacac, held by O–Si bonds, in place of some of the face's NH₂ (Hacac + NH₂* → C₅H₇O₂* + NH₃)", "molecules_in_the_cell": 4, "molecules_per_nm2": 3.4, "height_Å": 4.0, "bonds_to_the_face": {"O–Si": {"for_each_molecule": 1.0, "mean_Å": 1.68}}, "hydrogen_bonds": {"the face's N–H to its O": {"for_each_molecule": 1.0, "mean_Å": 2.02}}, "share_of_the_face_hidden_from_above": 0.93, "widest_opening_from_above_Å": 1.2, "widest_opening_with_one_missing_Å": 3.9, "face's_protons_left_in_the_cell": {"N–H": 7}, "energy_of_adding_the_first_eV": {"r²SCAN+rVV10": -0.43, "rev-vdW-DF2": -0.37, "optB88-vdW": -0.56, "HSE06-D3(BJ)": -0.5, "ωB97M-V": -0.58, "spread": "0.21 eV (49%)"}, "notes_on_the_results": {"doubts": ["By r²SCAN+rVV10 this form wouldn't be taken up in 100 s at 100 Pa and then stay for a second, between 100 and 300 °C, so the layer may not form."]}}}, "precursor_on_a_full_layer": {"W(110)": {"cell": "1.48 nm², with 140 atoms in the slab and its layer, 2×2 k-points and a cutoff of 540 eV", "not_searched": ["The clean face's reaction Mo(NtBu)₂(NMe₂)₂ → C₁₂H₂₉MoN₄* + H*, by C–H scission wasn't searched here."], "whole_molecule": {"held_by": "no bond or hydrogen bond, going by distances", "shortest_distances_Å": {"its H to an inhibitor's H": 2.28}, "height_of_its_Mo_above_the_undisturbed_layer's_highest_heavy_atom_Å": 3.8, "bader_charge_of_the_bound_molecule_e": 0.01, "binding_energy_eV": {"r²SCAN+rVV10": -0.9, "rev-vdW-DF2": -0.73, "optB88-vdW": -1.08, "spread": "0.35 eV (39%)"}, "vibrations": "estimated", "desorption": {"log10_prefactor_per_second_at_250_C": 19.7, "log10_rate_constant_per_second": {"r²SCAN+rVV10": [10.4, 12.2, "at once"], "rev-vdW-DF2": [12.4, "at once", "at once"], "optB88-vdW": [8.2, 10.4, 11.9], "spread": [4.2, null, null]}}}, "fastest_reaction_by_r²SCAN+rVV10_at_250_C": {"equation": "[C₅H₇O₂]* + Mo(NtBu)₂(NMe₂)₂ → NMe₂* + [C₅H₇O₂]Mo(NtBu)₂(NMe₂)*, where the inhibitor's group is in square brackets", "doubts": ["Its way in between the inhibitors wasn't followed all the way from the gas, and may have a higher point."], "sort": "an attack at the O that anchors the inhibitor, with a ligand going to the face's W", "lengths_at_its_top_Å": {"Mo–N, parting": 3.09, "Mo–O, forming": 2.16}, "barrier_eV": {"r²SCAN+rVV10": 3.96, "rev-vdW-DF2": 4.0, "optB88-vdW": 3.93, "spread": "0.07 eV (2%)"}, "top_eV": {"r²SCAN+rVV10": 3.06, "rev-vdW-DF2": 3.27, "optB88-vdW": 2.85, "spread": "0.42 eV (14%)"}, "reaction_energy_eV": {"r²SCAN+rVV10": 1.81, "rev-vdW-DF2": 2.03, "optB88-vdW": 1.74, "spread": "0.29 eV (16%)"}, "vibrations": "estimated", "log10_prefactor_per_second_at_250_C": 9.6}}, "Si₃N₄": "It isn't given here, since this layer isn't shown to stay at any of these temperatures, by any of the methods."}, "precursor_on_a_layer_with_one_molecule_missing": {"W(110)": {"cell": "1.48 nm², with 126 atoms in the slab and its layer, 2×2 k-points and a cutoff of 540 eV", "doubts": ["Some of these results are doubtful; see the notes after them."], "not_searched": ["The clean face's reaction Mo(NtBu)₂(NMe₂)₂ → C₁₂H₂₉MoN₄* + H*, by C–H scission wasn't searched here."], "whole_molecule": {"held_by": "bonding of its N to the face's W, bonding of its Mo to the face's W and bonding of its C to the face's W", "shortest_distances_Å": {"its Mo to the face's W": 2.99, "its N to the face's W": 1.98}, "height_of_its_Mo_above_the_undisturbed_layer's_highest_heavy_atom_Å": -0.3, "bader_charge_of_the_bound_molecule_e": -0.56, "binding_energy_eV": {"r²SCAN+rVV10": -0.87, "rev-vdW-DF2": -0.19, "optB88-vdW": -0.34, "spread": "0.68 eV (78%)"}, "vibrations": "estimated", "desorption": {"log10_rate_constant_per_second": {"r²SCAN+rVV10": ["at once", "at once", "at once"], "rev-vdW-DF2": ["at once", "at once", "at once"], "optB88-vdW": ["at once", "at once", "at once"]}}}, "fastest_reaction_by_r²SCAN+rVV10_at_250_C": {"equation": "Mo(NtBu)₂(NMe₂)₂ → Mo(NtBu)₂(NMe₂)* + NMe₂*", "doubts": ["Some of these results are doubtful; see the notes after them."], "sort": "scission of its Mo–NMe₂ bond", "lengths_at_its_top_Å": {"Mo–N, parting": 3.22}, "barrier_eV": {"rev-vdW-DF2": 0.67, "optB88-vdW": 0.58}, "top_eV": {"rev-vdW-DF2": 0.49, "optB88-vdW": 0.24}, "reaction_energy_eV": {"rev-vdW-DF2": -0.17, "optB88-vdW": -0.48}, "vibrations": "estimated", "log10_prefactor_per_second_at_250_C": 18.2, "notes_on_the_results": {"doubts": ["By r²SCAN+rVV10 at 250 °C its product mostly falls back, so its rate rests on the assumed further step, and would be higher if that is quicker, as when its parts move apart on the metal or one of them desorbs.", "Its product has a MoC₁₀H₂₄N₃ with no bond to the face or the layer. Whether that would stay wasn't calculated.", "The single point of the reaction's top lies 0.23 eV below the run that made its structure, so the two are probably in different electronic states."]}}, "log10_rate_of_the_fastest_reaction_per_site_per_second": {"rev-vdW-DF2": [-12.7, -13.3, -13.7], "optB88-vdW": [-9.1, -10.4, -11.2]}, "other_reactions": [{"equation": "Mo(NtBu)₂(NMe₂)₂ → Mo(NtBu)(NMe₂)₂* + NtBu*", "doubts": ["Some of these results are doubtful; see the notes after them."], "r²SCAN+rVV10": {"reaction_energy_eV": -0.26}, "notes_on_the_results": {"doubts": ["At 250 °C its product mostly falls back.", "The search moved inhibitors by up to 1.9 Å across the face, and the energies include that. No barrier to those moves was calculated, so the layer may block more than this shows."]}}], "notes_on_the_results": {"doubts": ["The search moved inhibitors by up to 2.4 Å across the face, and the energies include that. No barrier to those moves was calculated, so the layer may block more than this shows."]}}, "Si₃N₄": "It isn't given here, since this layer isn't shown to stay at any of these temperatures, by any of the methods."}, "comparison": {"about": "These are calculated steps on ideal slabs, and no forecast of whether or where a film grows, even where the methods agree. A rule that we built on such steps called 22 of 50 published cases of selective deposition rightly (44%), where always saying “no selectivity” gets 25. What follows comes from the same states as the rates above. The precursor's uptake is how often an empty site gains it for at least a second. Where the bound molecule stays that long, every collision is assumed to count, less any that a calculated saddle before that state turns back. Otherwise it's the collisions times the chance of its likeliest reaction that leaves its central atom there. It has a range where a product can fall back or carry that atom off, or where the whole molecule, if it ignored its neighbours, would fill most sites but leaves within a second, as the further step that uses that state up takes a second or no time. Where r²SCAN+rVV10 has a by-product leave within that second, its calculated exit is the further step, and gives no range. By our own criterion the inhibitor stays where a lone molecule takes the layer's form within 100 s at 100 Pa, and then can't return to the gas within a second. A form that loses an H to a metal, or an acidic one to a bare metallic nitride's N or a metal's adsorbed O (whose hop to the metal is assumed), stays instead unless it's over 0.2 eV uphill in free energy, with that H adsorbed or gone as H₂ at 0.1 Pa, and always where we lack the H's energy. The layer is then taken to be complete, unless heat removes one of its molecules, or takes one over the top of a scission on a metal (other than a β hydrogen's), within a second, which may only thin it, and the precursor then has no rate. Nor has it where a form that wouldn't last crosses such a top, or loses one of two fragments other than H, sooner than it returns to the gas. Otherwise, where no form stays the surface is taken to be clean, though a few molecules may still break there, and where only another form does, whose layer wasn't calculated, the precursor has no rate. A layer is full by our own cut-off on what a further molecule gains, and a missing molecule's site is as it was before the inhibitor came. Further bonds, cross-links and reactions of a molecule's leftover ligands are left out, and only a few sorts of loss were searched. A form that has given off a by-product is assumed not to return, though on a hydroxylated oxide it might, by taking a neighbouring OH's proton.", "the_inhibitor's_fate": {"W(110)": {"note": "These leave out its decomposition, which has no calculated rate.", "r²SCAN+rVV10": ["stays unless it decomposes", "stays unless it decomposes", "stays unless it decomposes"], "rev-vdW-DF2": ["stays unless it decomposes", "stays unless it decomposes", "stays unless it decomposes"], "optB88-vdW": ["stays unless it decomposes", "stays unless it decomposes", "stays unless it decomposes"]}, "Si₃N₄": {"r²SCAN+rVV10": ["reacts too slowly to stay", "reacts too slowly to stay", "reacts too slowly to stay"], "rev-vdW-DF2": ["reacts too slowly to stay", "reacts too slowly to stay", "reacts too slowly to stay"], "optB88-vdW": ["reacts too slowly to stay", "reacts too slowly to stay", "reacts too slowly to stay"], "HSE06-D3(BJ)": ["reacts too slowly to stay", "reacts too slowly to stay", "reacts too slowly to stay"], "ωB97M-V": ["reacts too slowly to stay", "reacts too slowly to stay", "reacts too slowly to stay"]}}, "log10_of_the_precursor's_uptake_on_W(110)_over_that_on_Si₃N₄": {"without the inhibitor": {"r²SCAN+rVV10": [4.6, 5.5, 6.0], "rev-vdW-DF2": [6.9, 7.3, 7.6], "optB88-vdW": [2.8, 4.0, 4.8], "spread": [4.1, 2.8]}}, "at_250_C": {"the inhibitor": "By r²SCAN+rVV10, on W(110) the inhibitor stays unless it decomposes, and on Si₃N₄ it reacts too slowly to stay. On W(110) the layer's form comes from scission of its O–H bond, but a lone molecule mostly reacts by scission of one of its C–H bonds, from which no way to that form was calculated. On W(110) no rate is given for the layer's loss by heat. On Si₃N₄ the inhibitor would react in about 10^4.3 s, so a longer dose or a slightly lower barrier would leave some of it. On Si₃N₄ the inhibitor's own barrier is rough, as its top is no saddle.", "without the inhibitor": "By r²SCAN+rVV10, on W(110) the precursor binds by 5.6 eV and stays, and is assumed to be taken up at every collision, which is an upper limit, as any barrier on its way in is left out. On Si₃N₄ the precursor is taken up by reacting (N–H* + Mo(NtBu)₂(NMe₂)₂ → N–Mo(NtBu)₂(NMe₂)* + HNMe₂), at about 10^-1 s⁻¹. Its calculated uptake is at least tenfold faster on W(110) by all 3 methods. It's over 1 s⁻¹ on both by optB88-vdW."}}, "run_times": {"about": "Measured hours of all the calculations that this pair draws on, most of which other records share. A card is a GPU.", "programs": ["dft", "dft", "PET-MAD-S 1.6.0", "dft-python", "simple-dftd3 1.7"], "r²SCAN+rVV10": {"core_hours": 2401.78, "card_hours": 0.22}, "rev-vdW-DF2": {"core_hours": 185.28}, "optB88-vdW": {"core_hours": 185.4}, "HSE06-D3(BJ)": {"core_hours": 3.14, "card_hours": 0.17}, "ωB97M-V": {"core_hours": 2.97, "card_hours": 0.45}, "searches, and other runs": {"core_hours": 692.28, "card_hours": 0.36}}}